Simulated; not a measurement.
{"step": "In• + NH₃ → In–NH₂ + H", "site": "a dangling bond on In, backed by two P and one O", "place": "0.4 Å into the InP from interface 2, the lower cation-terminated (001) face of InP under Al₂O₃", "stack": "Al₂O₃ on In-terminated InP(001)", "series": ["a molecule that passivates one dangling bond and frees an H atom (at H122, a dangling bond on In, backed by two P and one O) in a stack of Al₂O₃ on In-terminated InP(001), by the molecule"], "model": "The clean cell has 262 atoms and is 11.8 × 11.8 Å in the plane. It repeats 19 Å of InP and 13 Å of amorphous Al₂O₃, with no vacuum. The cell is a periodic stack of 19 Å of InP(001), at its own r²SCAN lattice in the plane, and 13 Å of amorphous Al₂O₃, of about 3.2 g/cm³. The channel's two faces have 34 In–O and 2 In–H bonds. The film has just enough oxygen to close every shell. The learned potentials NEP89 and PET-MAD melted the film and cooled it over about 140 ps, with restraints that kept the faces' chosen bonds, the layers and a small dipole, and kept it from crystallising. It was chosen from several such quenches for a clean gap and a weak field in the channel, in r²SCAN, as Al₂O₃ on cation-terminated In₀.₅Ga₀.₅As(001), whose elements were then changed. r²SCAN made and undid 12 defects in it, to let it settle, and relaxed its atoms and its period. A real interface has many local structures, and this is only one model. The disorder of so small a cell leaves a built-in field of about 0.5 V/nm in the film, in HSE06, which shifts its levels with depth.", "method": "Plane-wave PAW DFT in our DFT code, with waves that fade out about a cutoff of 510 eV and end at 561, the one k-point (¼, ¼, ¼) and 0.01 eV of Gaussian smearing. A model of springs sketched routes for this step, with its possible partners and the sides from which they meet. A learned potential followed those, and proposed 2 routes. The meta-GGA r²SCAN took a single point at each one's top, and relaxed the ends of each, with all atoms free in a fixed lattice. It ran a climbing-image nudged elastic band of five inner images on 1 of them. The screened hybrid HSE06 then relaxed that route's ends and band again. The values in the double range-separated hybrid HISS and the long-range corrected hybrid LC-ωPBE are single points on HSE06's structures. The values in r²SCAN+rVV10 and the GGA RPBE are single points on r²SCAN's structures. The periodic images of each stage's fitted dipole are removed by this study's own model of layered dielectrics. Every functional's start, top and end were solved with a search for lower electronic states. This is one step at one site of one model, and another mechanism can be lower. The energies have no vibrations, tunnelling or temperature.", "known_errors": "Against 10 measured activation energies of H₂'s reaction with dangling bonds and of the H's loss, with zero-point terms, HSE06 was 0.35 eV off on average (16% of their size). That missed our marks, but beat predicting no change between like cases. The others' mean misses were: HISS 0.36 eV (17%), r²SCAN 0.39 eV (18%). At the Si and Ge of a channel, its barriers counted from H₂ in the gas were on average 0.33 eV too low (21%), and its energies to free an H atom 0.48 eV too high (18%). Some of the measured barriers count from H₂ dissolved in the oxide, which could move that first error by 0.1 eV (6%) either way. Those are all in Si, SiGe, SiC or SiO₂, and no other material's, passivant's or step's energy was checked. In 162 cases drawn at random, a wider search from another seed found a top over 0.1 eV lower in r²SCAN for 11, by up to 1.05 eV (65% of its barrier). In 124 cases, VASP's r²SCAN barrier on the same structures differed by 0.01 eV on average (0.9%). A site alone was relaxed once from the clean stack's structure, with no search for lower forms. ", "notes": ["In HSE06 and r²SCAN the H that is given off ends bonded to In2 and P10, and not as a free atom.", "The two paths differ in whether In1–O121 changes, so some of the functionals' spread may come from that.", "In HSE06, HISS and LC-ωPBE the start has spin or a change of bonds elsewhere in the stack. Its energy then depends on this thin cell, so no barrier or reaction energy uses it.", "In r²SCAN, r²SCAN+rVV10 and RPBE the start has an electron in the stack's own bands, or on atoms further from the site. Its energy then may depend on this thin cell, so no barrier or reaction energy uses it."], "conventions": "The reaction energy is the end's less the start's. Each is this route's own local minimum, with the reactants or the products side by side, and their lowest form can lie well under it. Atoms keep their numbers in the clean stack, but for added ones and the site's own H, which follow those, and z runs across the layers. Each near atom is given in one periodic image, so a bond may cross the cell's edge. An IAO charge is an atom's charge in our DFT code's intrinsic atomic orbitals.", "bonds_in_HSE06": {"broken": ["In1–O121", "In2–P10", "O165–Al213", "N263–H266"], "formed": ["In2–O121", "In2–N263", "In2–H266", "P10–H266"]}, "reverse_barrier_eV": {"HSE06": 0.83, "HISS": 0.91, "LC-ωPBE": 0.96, "r²SCAN": 0.75, "r²SCAN+rVV10": 0.73, "RPBE": 0.75}, "eV over the neutral dangling bond alone and NH₃ in the gas": {"top": {"HSE06": 1.64, "HISS": 1.61, "LC-ωPBE": 1.45, "r²SCAN": 1.24, "r²SCAN+rVV10": 0.96, "RPBE": 2.07}, "end": {"HSE06": 0.8, "HISS": 0.7, "LC-ωPBE": 0.49, "r²SCAN": 0.49, "r²SCAN+rVV10": 0.23, "RPBE": 1.33}}, "paths": {"HSE06": {"distance_along_it_angstrom": [0.0, 1.58, 2.76, 4.55, 5.68, 6.78, 8.03], "uncorrected_energy_eV": [0.0, 0.2, 0.32, 2.08, 1.86, 1.55, 1.25], "lengths_angstrom": {"In1–O121": [2.39, 2.43, 2.42, 2.38, 2.56, 2.73, 2.75], "In2–P10": [2.53, 2.77, 2.75, 2.64, 2.9, 3.21, 3.57], "In2–O121": [3.16, 2.84, 2.81, 2.8, 2.41, 2.26, 2.26], "In2–N263": [3.2, 3.11, 3.29, 2.63, 2.31, 2.29, 2.37], "In2–H266": [2.78, 2.52, 2.33, 1.8, 1.81, 1.82, 2.13], "P10–H266": [3.85, 3.42, 3.07, 3.15, 2.74, 1.98, 1.44], "O165–Al213": [2.24, 2.66, 2.71, 2.68, 2.67, 2.66, 2.67], "N263–H266": [1.01, 1.01, 1.02, 1.94, 2.7, 2.83, 2.67]}}, "r²SCAN": {"distance_along_it_angstrom": [0.0, 1.52, 3.0, 4.07, 5.52, 7.15, 8.9], "uncorrected_energy_eV": [0.0, 0.11, 0.2, 0.32, 1.87, 1.5, 1.12], "lengths_angstrom": {"In2–P10": [2.53, 2.77, 2.78, 2.74, 2.64, 3.07, 3.55], "In2–O121": [3.16, 2.84, 2.83, 2.83, 2.81, 2.37, 2.29], "In2–N263": [3.2, 3.05, 3.21, 3.26, 2.74, 2.31, 2.37], "In2–H266": [2.79, 2.66, 2.43, 2.29, 1.79, 1.78, 2.1], "P10–H266": [3.87, 3.72, 2.92, 3.15, 3.15, 2.47, 1.45], "O165–Al213": [2.19, 2.7, 2.69, 2.71, 2.66, 2.64, 2.64], "N263–H266": [1.02, 1.02, 1.01, 1.02, 1.89, 2.87, 2.7]}}}, "hydrogen's_vibrations_in_r²SCAN": {"moving_atoms_with_all_others_held": ["H266"], "harmonic_modes_per_cm": {"start": [885, 1189, 3363], "top": [87, 572, 1480], "end": [439, 632, 1884]}, "note": "The top's unstable mode needs atoms that are held here, so it isn't among these, and the top's zero-point term keeps a mode too many.", "zero_point_energy_to_add_eV": {"barrier": {"H": -0.205, "D": -0.145}, "reverse_barrier": {"H": -0.051, "D": -0.036}, "reaction_energy": {"H": -0.154, "D": -0.109}}}, "rates": {"about": "Estimates as (kT/h) exp(−barrier/kT), with any zero-point term above, and with no entropy or tunnelling. They are for atoms that already lie as at that end, so the supply of a reactant isn't in them. A barrier under 0.15 eV has none, nor has a path with no top between its ends, or an end that is held or that lies over a dip. The isotope ratio is from the harmonic partition functions of the modes above. An error of 0.1 eV is a factor of 18 at 125 °C, and of 6 at 400 °C.", "reverse at 125 °C": {"log10_per_second": {"HSE06": 3.1, "HISS": 2.0, "LC-ωPBE": 1.4, "r²SCAN": 4.1, "r²SCAN+rVV10": 4.3, "RPBE": 4.1}, "spread_in_decades": 2.9, "rate_over_that_with_D_for_every_moving_H": 1.3}, "reverse at 400 °C": {"log10_per_second": {"HSE06": 7.3, "HISS": 6.7, "LC-ωPBE": 6.3, "r²SCAN": 7.9, "r²SCAN+rVV10": 8.1, "RPBE": 7.9}, "spread_in_decades": 1.8, "rate_over_that_with_D_for_every_moving_H": 1.1}}, "electrons_in_HSE06": {"gap of InP, eV": 1.32, "start": {"iao_charges": {"N263": -0.72, "H264": 0.32, "H265": 0.3, "H266": 0.31, "In2": 0.7}, "hirshfeld_spins": {"In7": 0.29, "P15": 0.11, "O117": 0.08, "P10": 0.06}}, "top": {"iao_charges": {"N263": -0.7, "H264": 0.31, "H265": 0.28, "H266": -0.04, "In2": 0.67}, "hirshfeld_spins": {"N263": 0.39, "H266": 0.21, "In2": 0.1}, "localised orbitals over the valence edge of InP": [{"eV": -0.52, "spin": "up", "filling": 1.0, "largest_shares": {"H266": 0.11, "N263": 0.08, "P13": 0.06, "P10": 0.05}}, {"eV": 1.32, "spin": "down", "filling": 0.0, "largest_shares": {"N263": 0.26, "H266": 0.23, "In2": 0.06, "P13": 0.06}}]}, "end": {"iao_charges": {"N263": -0.82, "H264": 0.3, "H265": 0.27, "H266": -0.02, "In2": 0.67}, "hirshfeld_spins": {"In2": 0.39, "P10": 0.11, "N263": 0.08, "O118": 0.08}, "localised orbitals over the valence edge of InP": [{"eV": 1.26, "spin": "up", "filling": 1.0, "largest_shares": {"In2": 0.28, "H266": 0.13, "O118": 0.09, "P10": 0.08}}]}}, "ends_in_HSE06": {"start": [{"atom": "N263", "bonds_angstrom": {"H265": 1.014, "H266": 1.015, "H264": 1.031, "In5": 2.276}, "bond_angles_degrees": [104.9, 108.7, 109.8, 109.9, 110.9, 112.5]}, {"atom": "H264", "bonds_angstrom": {"N263": 1.031}}, {"atom": "H265", "bonds_angstrom": {"N263": 1.014}}, {"atom": "H266", "bonds_angstrom": {"N263": 1.015}}, {"atom": "In2", "bonds_angstrom": {"O118": 2.04, "P9": 2.515, "P10": 2.527}, "bond_angles_degrees": [102.0, 122.6, 134.3]}], "end": [{"atom": "N263", "bonds_angstrom": {"H265": 1.017, "H264": 1.024, "In5": 2.225, "In2": 2.372}, "bond_angles_degrees": [96.7, 98.1, 101.9, 103.5, 104.2, 147.1]}, {"atom": "H264", "bonds_angstrom": {"N263": 1.024}}, {"atom": "H265", "bonds_angstrom": {"N263": 1.017}}, {"atom": "H266", "bonds_angstrom": {"P10": 1.443, "In2": 2.128}, "bond_angles_degrees": [179.4]}, {"atom": "In2", "bonds_angstrom": {"H266": 2.128, "O121": 2.256, "O118": 2.293, "N263": 2.372, "P9": 2.576}}]}, "near_atoms_in_HSE06_angstrom": {"start": {"H266": [-0.13, -1.97, 1.09], "In2": [-1.45, 0.35, 1.88], "H264": [0.93, -1.59, -0.13], "N263": [0.82, -1.68, 0.89], "H265": [1.01, -0.79, 1.35], "O249": [-1.05, -0.13, -2.2], "O262": [0.74, -1.84, -1.88], "Al142": [0.69, -0.28, -2.69], "O153": [2.1, 0.64, -1.95], "Al258": [-1.12, -1.99, -1.68], "O121": [-2.32, -1.7, -0.37], "O118": [-2.99, 0.9, 0.66], "P10": [0.68, 1.46, 2.66], "Al197": [-3.56, -0.41, -0.38], "In7": [2.88, 2.28, 1.01], "O236": [-0.48, -3.78, -1.27], "O117": [4.18, 0.82, -0.07], "P9": [-2.38, -1.72, 2.97], "Al135": [3.87, 0.25, -1.72], "In5": [2.27, -3.31, 1.51], "Al190": [1.24, -3.6, -2.05], "O125": [2.3, -3.73, -0.58], "In1": [-3.37, -3.26, 1.11], "In21": [2.12, -0.1, 4.23], "O165": [4.66, -1.31, -1.88], "P13": [3.68, -1.62, 2.86], "In20": [-0.81, 2.72, 4.39], "O119": [-2.02, -4.82, 0.86], "P12": [0.77, -4.56, 3.15], "Al213": [-5.43, -2.57, -1.2]}, "top, those over 0.1 Å from the start": {"H266": [0.0, 0.0, 0.0], "In2": [-1.08, 0.0, 1.44], "H264": [1.17, -1.52, -0.18], "N263": [1.07, -1.38, 0.83], "H265": [1.68, -0.6, 1.06], "O153": [1.97, 0.71, -1.9], "P10": [0.76, 1.37, 2.73], "In7": [2.65, 2.36, 1.12], "O117": [3.93, 0.91, 0.1], "P9": [-2.25, -1.68, 2.93], "Al135": [3.7, 0.36, -1.62], "In5": [2.18, -3.24, 1.5], "In1": [-3.28, -3.26, 1.18], "O165": [4.36, -1.22, -1.79], "Al213": [-5.3, -2.67, -1.12]}, "end, those over 0.1 Å from the start": {"H266": [0.19, 0.84, 2.18], "In2": [-1.24, -0.29, 1.08], "H264": [1.02, -1.42, -0.13], "N263": [0.85, -1.4, 0.88], "H265": [1.42, -0.63, 1.21], "O153": [1.98, 0.73, -1.91], "O121": [-2.34, -1.58, -0.41], "O118": [-3.14, 0.89, 0.6], "P10": [1.15, 1.6, 2.94], "Al197": [-3.72, -0.39, -0.43], "In7": [2.85, 2.47, 1.07], "O117": [4.0, 0.94, 0.07], "Al135": [3.72, 0.36, -1.64], "In5": [2.09, -3.16, 1.43], "In1": [-3.43, -3.42, 1.31], "In21": [2.33, -0.18, 4.38], "O165": [4.36, -1.22, -1.82], "Al213": [-5.34, -2.69, -1.14]}}, "run_times": ["r²SCAN relaxation in our DFT code (262 atoms): 101 s on 16 vCPUs (AMD EPYC).", "r²SCAN single point with a search for lower states in our DFT code, 5 runs (261 to 265 atoms): 168 to 850 s each on 16 vCPUs (AMD EPYC, AMD EPYC 9755, Intel Xeon, Intel Xeon 6975P-C).", "sketches of the reaction's routes from a model of springs: 4 s on 2 vCPUs (AMD EPYC).", "searches for saddles and their ends with a learned potential, and not DFT (265 atoms): 51 s on one shared H100.", "r²SCAN single point in our DFT code, 2 runs (265 atoms): 150 to 247 s each on 16 vCPUs (Intel Xeon).", "r²SCAN relaxation of a reaction's end in our DFT code, 5 runs (261 to 265 atoms): 207 to 891 s each on 16 vCPUs (AMD EPYC, Intel Xeon).", "r²SCAN elastic band in our DFT code (265 atoms): 6,780 s on 32 vCPUs (Intel Xeon).", "HSE06 relaxation in our DFT code (262 atoms): 233 s on 32 vCPUs (AMD EPYC).", "HSE06 single point with a search for lower states in our DFT code (262 atoms): 54 s on one H200.", "HSE06 relaxation of a reaction's end in our DFT code, 2 runs (265 atoms): 556 to 865 s each on 32 vCPUs (AMD EPYC 9755, Intel Xeon).", "HSE06 elastic band in our DFT code (265 atoms): 377 s on one H100.", "HSE06 single point with a search for lower states in our DFT code, 4 runs (261 to 265 atoms): 59 to 68 s each on one H100.", "HSE06 relaxation of a reaction's end in our DFT code (261 atoms): 29 s on one H100.", "HISS single point with a search for lower states in our DFT code, 4 runs (261 to 265 atoms): 76 to 95 s each on one H100.", "HISS single point with a search for lower states in our DFT code (262 atoms): 61 s on one H200.", "RPBE single point with a search for lower states in our DFT code, 5 runs (261 to 265 atoms): 147 to 710 s each on 16 vCPUs (AMD EPYC, Intel Xeon).", "r²SCAN+rVV10 single point with a search for lower states in our DFT code, 5 runs (261 to 265 atoms): 317 to 1,045 s each on 16 vCPUs (AMD EPYC 9755, Intel Xeon).", "LC-ωPBE single point with a search for lower states in our DFT code, 5 runs (261 to 265 atoms): 102 to 190 s each on one H100.", "r²SCAN displacements of hydrogen in our DFT code, 3 runs (265 atoms): 515 to 987 s each on 16 vCPUs (AMD EPYC, Intel Xeon Platinum 8488C)."]}